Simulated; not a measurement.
{"formula": "BaMgPd2", "space_group": "Pmmn", "property": "optical response and colour of a metal", "method": {"name": "r²SCAN", "program": "dft", "known_error": "In our tests on 21 metals, its reflectance near 633 nm missed the measured one by 4 percentage points in the median, but by 19 to 28 in copper, TiN and AuAl₂, and in an earlier test by 38 in VN."}, "notes": ["The spectrum is that of independent particles, without local fields or spin–orbit coupling. The free electrons' damping isn't calculated, but taken as 0.1 eV. The transitions between bands are smeared by 0.1 eV, and their lifetimes, which would smooth peaks and dips, are left out.", "A reflectance is a flat surface's at normal incidence, and the colour is that of its mirror reflection in daylight. They and ε are means over polarisations. The film is free-standing and has that mean ε, and the sunlight is AM1.5G. The sphere is far smaller than the wavelength, and a value for a range is a mean over photon energy. The dip is the lowest clear local minimum from 390 to 750 nm, and its place is only rough.", "The lowest plasmon is taken as the first energy at which ε₁ rises through zero with an ε₂ under 2, or under 5 if that zero is sharp. The strongest peak of energy loss can lie far higher."], "structure": {"origin_choice": 2, "cell": {"a": 4.528, "b": 7.228, "c": 6.165}, "sites": [["Ba", "2a", 0.25, 0.25, 0.1442], ["Mg", "2b", 0.25, 0.75, 0.3813], ["Pd", "4e", 0.25, 0.0547, 0.6281]], "relaxed_in": "r²SCAN", "starting_structure": "a calculated one from the Alexandria database"}, "values": {"unscreened_plasma_energy_of_free_electrons_eV": 3.66, "least_unscreened_plasma_energy_over_polarisations_eV": 2.1, "polarisation_of_plasmon_and_onset": "along a", "lowest_plasmon_eV": 6.46, "interband_onset_eV": null, "reflectance_percent": {"450 nm": 39, "550 nm": 50, "633 nm": 52, "650 nm": 54}, "permittivity_at_633_nm": {"ε1": -3.1, "ε2": 11}, "dip_in_reflectance": {"wavelength_nm": 450, "reflectance_percent": 39}, "interband_ε2": {"0.5 eV": 32, "0.75 eV": 33, "1 eV": 22, "1.25 eV": 18, "1.5 eV": 17, "2 eV": 10, "3 eV": 8.5, "5 eV": 3.2}, "plasmonic_quality_−ε1/ε2_at_633_nm": 0.29, "colour_CIELAB": {"L*": 75, "a*": -1, "b*": 9, "C*": 10}, "sunlight_absorbed_by_an_opaque_piece_percent": 45, "daylight_through_a_10_nm_film_percent": 41, "width_of_hyperbolic_range_eV": 0.0, "absorption_of_a_small_sphere_in_water_um2_per_um3": {"400 to 700 nm": 26, "700 to 1350 nm": 6.6}, "mean_interband_ε2_from_800_to_2500_nm": 24}, "ground_state": {"method": "r²SCAN", "program": "dft", "energy_above_hull_meV_per_atom": 72, "magnetic_order": "none"}, "notes_on_the_results": {"notes": ["The free electrons' plasma energy is 3.66 eV (4.5 along a, 3.9 along b and 2.1 along c). The plasmon is given for light polarised along a, where the crystal conducts best. With the transitions between bands, the lowest plasmon lies at 6.46 eV, where that polarisation's ε₁ rises through zero and ε₂, with the free electrons' part, is 1.3. By axis, the lowest plasmons are: 6.46 eV along a, 6.50 eV along b and 6.87 eV (a zero at 0.42 eV is too damped) along c.", "For light polarised along a, the ε₂ of the transitions between bands is already over 1 at 0.3 eV, the lowest energy that is looked at, so no onset is given. A clear window, in which it stays under 1 just above the plasmon, is looked for only where the plasmon lies under 5 eV.", "At 633 nm, by axis, ε is −5.7 + 9.5i along a, −5.9 + 11i along b and 2.3 + 11i along c. Depending on the polarisation, it reflects 57% along a, 58% along b and 41% along c, a contrast of 16 points by the unrounded values.", "The absorption of a small sphere of it in water has no strong, clear peak between 0.5 and 5 eV, but rises to 143 μm² per μm³ by 5 eV. The sphere's plasmon needs ε₁ near −3.5 and a small ε₂.", "From 0.42 eV to 3.81 eV, ε₁ is negative for one polarisation and positive for another, and that is the widest of several such stretches. But to count as hyperbolic it has to be larger in size than ε₂ in both, and no such range is 0.05 eV wide. Within that stretch it comes nearest at 1.08 eV, where ε is −20 + 24i along a, −18 + 21i along b and 15 + 16i along c."]}, "run_times": {"this_property": ["r²SCAN single point with independent-particle optics (8 atoms, 280 k-points, 140-point k-mesh for the optics, 144 bands, k·p interpolation between the k-points): 2.4 min on 4 vCPUs (Intel Xeon)."]}}